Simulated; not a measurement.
{"title": "Dissociative adsorption, on bare Cu(111): SiMe₃(NMe₂) dissociates at its bond to NMe₂", "sort": "dissociative adsorption", "process": "Steps of this sort occur in an inhibitor's adsorption for area-selective deposition. These molecules and this surface are one of many combinations that were calculated for comparison, and need not be a working process.", "equation": "SiMe₃(NMe₂) → SiMe₃* + NMe₂*", "notation": "A star marks what is bound to the surface. Me is methyl and NMe₂ is dimethylamido.", "surface": "bare Cu(111)", "molecules": ["SiMe₃(NMe₂), (dimethylamino)trimethylsilane (DMATMS)"], "series": [{"series": "on several surfaces: SiMe₃(NMe₂) dissociates at its bond to NMe₂", "what_changes": "the surface", "here": "bare Cu(111)"}, {"series": "on bare Cu(111): SiMe₃L dissociates at its bond to L", "what_changes": "the ligand L", "here": "NMe₂"}], "method": {"slab": "The slab was cut from the bulk crystal, with 4 atomic layers. The lowest 2 are held at the bulk's places. The cell has r²SCAN+rVV10's own lattice constants. For this record DFT relaxed all but the 32 held atoms of the slab's 64 (Cu₆₄), in a periodic cell of 10.07 by 10.07 Å at 120° (0.88 nm²) that is 25 Å high.", "dft": "Plane-wave PAW DFT in our DFT code, with a cutoff of 510 eV (around which the plane waves fade out), a 4×4 mesh of k-points shifted from Γ by 0.5 and 0.5 of a step, Gaussian smearing of 0.2 eV and a dipole correction. Each gas is one molecule in a box, at the same cutoff. Structures were converged on r²SCAN+rVV10's own forces, to 0.03 eV/Å unless a doubt says otherwise, by our optimiser, in which a learned potential only chooses the next point. Each energy is then a single point with a search for lower electronic states, magnetic ones included. The values in rev-vdW-DF2 and RPBE are such single points on r²SCAN+rVV10's structures, and not those methods' own minima or saddles. RPBE has no dispersion term, so can put a state that dispersion binds, as it does a large adsorbed molecule, far too high.", "search": "Paths were searched with the potential PET-MAD (PET-MAD-S 1.6, learned from r²SCAN without spin), with D3(BJ) added. From 3 choices of reacting atoms it relaxed 209 poses with the bonds half made, tried to climb from 37 of them to saddles, and drove the bonds from 20 other starts, and found 22 paths, repeats included. The choices were of these sorts: over one Cu atom; with the molecule's Si brought to a Cu atom bonded to nine Cu, and its N to a Cu atom bonded to nine Cu; with only the ligand brought to a Cu atom bonded to nine Cu. A second learned potential made 158 further searches for saddles and relaxed 200 poses of the adsorbed gas. 10 of the lowest paths were then tried in DFT. The record gives one that runs downhill from the gas if there is one, and otherwise the lowest, preferring those without side reactions. Each saddle has a negative curvature in DFT, and was followed down on both sides. A lower path, or another reaction altogether, may exist. Any barrier between the gas and the path's start wasn't searched for in DFT.", "zero_point_terms": "They are harmonic, from the vibrations of 8 atoms at and around the reacting bonds, with all the others held. Each is for r²SCAN+rVV10's own states, and needn't suit a method whose value is between others. None is given for a value whose free molecule isn't wholly among those atoms.", "warnings": "The optimiser's points go through the program's interface for dynamics, which can warn of a trajectory's energy whenever the search jumps to an unrelated structure. A real change of electronic state at a given structure shows against its single point, and is then listed as a doubt."}, "known_errors": ["This sort of step missed our check against measurements. Against 10 barriers from the gas to the dissociation of H₂, CH₄ and NH₃ on elemental metals, derived from experiments, r²SCAN+rVV10 was off by 0.34 eV on average (55% of their mean size), and too low in 9. Of 24 differences over 0.3 eV between those cases, r²SCAN+rVV10 had the right sign in 24, and was off by 0.26 eV (35%) on average. Most of the references are for a rigid face, where ours relaxes. That of H₂ on Ru is on the way in from the gas, where ours is a later saddle. No precursor was checked.", "In 97 random steps of this kind, searched with one potential, a second search with twice the tries found a path more than 0.1 eV lower, or one with no barrier, in 16, where barriers averaged 0.9 eV. Three slower ones hadn't ended, and neither search can find a mechanism that wasn't among its routes.", "On our structures, mostly of non-metals, VASP's single points repeated 133 of r²SCAN+rVV10's barriers to 0.008 eV on average (1% of their mean size), and 159 reaction energies to 0.012 eV (1%). A finer k-mesh moved such values by under 0.01 eV on average (under 1%), and by 0.17 eV at most.", "Energies are electronic ones, extrapolated to no smearing, with no zero-point, thermal or entropy terms and no spin–orbit coupling. They hold for this slab and coverage, and the slab's size wasn't varied for this case."], "reacting_bonds": {"site_and_mechanism": "over one Cu atom (as the search began, since a pair that it drew together doesn't meet on the path)", "bonds_to_break": ["Si65–N79"], "pairs_that_the_search_drew_together": ["Si65–Cu60", "N79–Cu60"]}, "outcome": "One saddle was found on the path.", "values": [{"quantity": "barrier", "definition": "The energy of the saddle less that of the path's start.", "eV": {"r²SCAN+rVV10": 1.8, "rev-vdW-DF2": 1.83, "RPBE": 2.22}, "agreement": "The slab's 2 methods with dispersion span 0.03 eV, or 2% of r²SCAN+rVV10's value.", "zero_point_term_to_add_eV": {"r²SCAN+rVV10": -0.06}}, {"quantity": "saddle's energy from the gas", "definition": "The energy of the saddle less that of the reactants apart. It's negative where the saddle lies below the gas's level.", "eV": {"r²SCAN+rVV10": 0.87, "rev-vdW-DF2": 1.17, "RPBE": 2.98}, "agreement": "The slab's 2 methods with dispersion agree on the sign, and span 0.30 eV, or 34% of r²SCAN+rVV10's value. RPBE, without dispersion, has the same sign as r²SCAN+rVV10."}, {"quantity": "reverse barrier", "definition": "The energy of the saddle less that of the path's end.", "eV": {"r²SCAN+rVV10": 1.33, "rev-vdW-DF2": 1.2, "RPBE": 1.25}, "agreement": "The slab's 2 methods with dispersion span 0.13 eV, or 10% of r²SCAN+rVV10's value.", "zero_point_term_to_add_eV": {"r²SCAN+rVV10": -0.02}}, {"quantity": "largest rise", "definition": "Each method's own largest rise from one state to a later one, between the reactants and the products, among the states that it calculated. In r²SCAN+rVV10 it's from the path's start to the saddle.", "eV": {"r²SCAN+rVV10": 1.8, "rev-vdW-DF2": 1.83, "RPBE": 2.98}, "agreement": "The slab's 2 methods with dispersion span 0.03 eV, or 2% of r²SCAN+rVV10's value.", "zero_point_term_to_add_eV": {"r²SCAN+rVV10": -0.06}}, {"quantity": "adsorption energy", "definition": "The energy of the path's start less that of the reactants apart. It's negative where the gas binds, before it reacts. Only places near the reacting sites were searched.", "eV": {"r²SCAN+rVV10": -0.93, "rev-vdW-DF2": -0.66, "RPBE": 0.75}, "agreement": "The slab's 2 methods with dispersion agree on the sign, and span 0.27 eV, or 29% of r²SCAN+rVV10's value. RPBE, without dispersion, has the opposite sign to r²SCAN+rVV10."}, {"quantity": "reaction energy", "definition": "The energy of the path's end less that of the reactants apart. It's negative where the step releases energy. The product is the minimum in which this path ends, and may not be the lowest.", "eV": {"r²SCAN+rVV10": -0.45, "rev-vdW-DF2": -0.04, "RPBE": 1.72}, "agreement": "The slab's 2 methods with dispersion agree on the sign, and span 0.41 eV, or 91% of r²SCAN+rVV10's value. RPBE, without dispersion, has the opposite sign to r²SCAN+rVV10."}], "notes": ["A separate search over sites and conformers found no product of this equation alone that lies more than 0.05 eV below this path's.", "No rate is given, since the barrier or the vibrations that were calculated don't support one."], "states": {"about": "All of these are r²SCAN+rVV10's, unless a key names another method. An atom's number is its place in the cell, and a bonded neighbour is any atom within about 1.3 times the sum of the covalent radii, which at a saddle can be a mere contact. Energies count from the surface before the step, with any arriving gas far away. An imaginary wavenumber is from DFT's curvature along a direction that the optimiser's model gave, so its size is a lower limit. Where a molecule has no bound empty level, its LUMO is a state of its box. A d band's centre is taken from 10 eV below the Fermi level to 5 eV above. The dipole is the whole cell's, and is positive where its positive end is on top.", "in_order": [{"state": "the surface before the step", "is": "a minimum", "bonded_neighbours_Å": {"Cu60": "9 Cu at 2.50 to 2.52"}, "bader_charges_e": {"Cu60": -0.03}, "work_function_eV": 4.93, "d_band_centres_from_the_fermi_level_eV": {"Cu60": -2.64}, "dipole_e_Å": 0.0}, {"state": "the arriving gas", "is": "a molecule of SiC₅H₁₅N", "lengths_Å": {"Si65–N79": 1.73}, "bonded_neighbours_Å": {"Si65": "N79 1.73, C70 1.87, C66 1.87, C74 1.88", "N79": "C80 1.45, C78 1.45, Si65 1.73"}, "bader_charges_e": {"Si65": 3.02, "N79": -1.51}, "homo_lumo_gap_eV": {"r²SCAN+rVV10": 4.76}}, {"state": "the path's start", "is": "a minimum", "energy_eV": -0.93, "lengths_Å": {"Si65–N79": 1.8, "Si65–Cu60": 3.55, "N79–Cu60": 2.36}, "bonded_neighbours_Å": {"Cu60": "9 Cu at 2.54 to 2.69", "Si65": "N79 1.80, C74 1.86, C66 1.86, C70 1.88", "N79": "C78 1.48, C80 1.48, Si65 1.80"}, "bader_charges_e": {"Cu60": 0.14, "Si65": 2.99, "N79": -1.42, "sum over the atoms from the gas": 0.0}, "work_function_eV": 3.6, "dipole_e_Å": 0.65}, {"state": "the saddle", "is": "a saddle", "energy_eV": 0.87, "lengths_Å": {"Si65–N79": 2.42, "Si65–Cu60": 3.34, "N79–Cu60": 1.97}, "imaginary_wavenumber_per_cm": 149, "bonded_neighbours_Å": {"Cu60": "N79 1.97, 9 Cu at 2.53 to 2.59", "Si65": "C70 1.89, C66 1.90, C74 1.95, Cu56 2.52", "N79": "C78 1.45, C80 1.46, Cu60 1.97"}, "bader_charges_e": {"Cu60": 0.21, "Si65": 2.33, "N79": -1.1, "sum over the atoms from the gas": -0.28}, "work_function_eV": 4.18, "dipole_e_Å": 0.37, "other_bonds_since_the_reactants": "Cu56–Si65 formed"}, {"state": "the path's end", "is": "a minimum", "energy_eV": -0.45, "lengths_Å": {"Si65–N79": 4.92, "Si65–Cu60": 4.24, "N79–Cu60": 2.01}, "bonded_neighbours_Å": {"Cu60": "N79 2.01, 9 Cu at 2.52 to 2.62", "Si65": "C74 1.89, C66 1.90, C70 1.90, Cu51 2.48, Cu56 2.59, Cu52 2.83", "N79": "C80 1.46, C78 1.47, Cu60 2.01, Cu64 2.02"}, "bader_charges_e": {"Cu60": 0.19, "Si65": 2.15, "N79": -1.09, "sum over the atoms from the gas": -0.45}, "work_function_eV": 3.98, "dipole_e_Å": 0.47, "other_bonds_since_the_reactants": "Cu51–Si65, Cu52–Si65, Cu56–Si65 and Cu64–N79 formed"}]}, "structures": {"about": "Positions in Å of the reacting groups and the atoms that hold them, with the vacuum along +z. The slab is periodic in its plane, so two bonded atoms may be printed a cell apart. The minima and saddles are r²SCAN+rVV10's.", "the path's start": "Cu51 2.50 1.45 12.12; Cu52 1.24 3.64 12.12; Cu56 3.75 3.64 12.12; Cu60 6.27 3.64 12.41; Cu64 8.82 3.64 12.11; Si65 5.21 3.01 15.74; C66 5.30 1.16 15.53; H67 4.39 0.71 15.95; H68 5.35 0.85 14.48; H69 6.16 0.72 16.04; C70 5.51 3.42 17.54; H71 4.84 2.82 18.15; H72 5.31 4.47 17.77; H73 6.53 3.20 17.87; C74 3.54 3.68 15.28; H75 3.53 4.77 15.15; H76 2.83 3.44 16.08; H77 3.15 3.23 14.36; C78 6.61 5.21 15.07; N79 6.51 3.77 14.75; C80 7.81 3.14 15.05; H81 5.68 5.72 14.85; H82 7.40 5.67 14.46; H83 6.87 5.37 16.13; H84 7.80 2.09 14.77; H85 8.07 3.23 16.11; H86 8.60 3.64 14.47", "the saddle": "Cu51 2.51 1.45 12.12; Cu52 1.24 3.66 12.11; Cu56 3.76 3.62 12.27; Cu60 6.30 3.63 12.29; Cu64 8.83 3.64 12.11; Si65 4.07 2.84 14.65; C66 4.90 1.23 15.21; H67 4.14 0.45 15.27; H68 5.70 0.85 14.57; H69 5.32 1.37 16.21; C70 3.95 4.10 16.06; H71 3.14 3.78 16.72; H72 3.71 5.11 15.72; H73 4.86 4.15 16.65; C74 2.21 2.27 14.78; H75 1.50 3.08 14.58; H76 2.06 1.94 15.82; H77 1.94 1.40 14.15; C78 6.33 5.17 14.69; N79 6.26 3.78 14.26; C80 7.33 3.07 14.95; H81 5.46 5.74 14.33; H82 7.24 5.68 14.32; H83 6.36 5.26 15.78; H84 7.40 2.03 14.63; H85 7.17 3.09 16.04; H86 8.31 3.54 14.76", "the path's end": "Cu51 2.52 1.50 12.18; Cu52 1.26 3.63 12.19; Cu56 3.74 3.62 12.20; Cu60 6.28 3.67 12.29; Cu64 8.80 3.64 12.30; Si65 2.75 2.63 14.38; C66 3.48 1.07 15.17; H67 2.91 0.17 14.92; H68 4.52 0.90 14.86; H69 3.46 1.20 16.26; C70 3.77 4.05 15.12; H71 3.82 3.88 16.20; H72 3.31 5.03 14.94; H73 4.79 4.10 14.73; C74 1.04 2.81 15.17; H75 0.50 3.69 14.82; H76 1.17 2.90 16.26; H77 0.43 1.93 14.97; C78 7.60 4.85 14.74; N79 7.53 3.67 13.87; C80 7.44 2.51 14.76; H81 7.65 5.78 14.16; H82 8.50 4.81 15.37; H83 6.73 4.91 15.39; H84 7.42 1.56 14.20; H85 6.53 2.55 15.36; H86 8.30 2.47 15.44"}, "run_times": ["search for the step's paths with the learned potential PET-MAD and D3(BJ) (86 atoms): 3,570 s on 16 vCPUs (AMD EPYC).", "first guesses at the step's saddles with the learned potential PET-MAD and D3(BJ) (86 atoms): 346 s on 16 vCPUs (AMD EPYC).", "searches for saddles and their ends with a learned potential, and not DFT, 3 runs (86 atoms): 31 to 174 s each on one shared H100.", "turning groups about their bonds, with no energies: 2 s on 4 vCPUs (AMD EPYC).", "relaxations with a learned potential, and not DFT, 2 runs (86 atoms): 19 to 57 s each on one shared H100.", "checks of the proposed structures with the learned potential PET-MAD and D3(BJ), 2 runs (86 atoms): 22 to 88 s each on 8 vCPUs (Intel Xeon).", "r²SCAN+rVV10 relaxation in our DFT code, with the learned potential PET-MAD choosing the steps, 7 runs (64 to 86 atoms): 72 to 278 s each on 16 vCPUs (AMD EPYC, Intel Xeon).", "r²SCAN+rVV10 single point in our DFT code, with a search for lower electronic states, 10 runs (64 to 86 atoms): 527 to 1,090 s each on 16 vCPUs (AMD EPYC).", "r²SCAN+rVV10 relaxation of a molecule in our DFT code, with the learned potential PET-MAD choosing the steps (22 atoms): 36 s on 8 vCPUs (AMD EPYC).", "r²SCAN+rVV10 single point of a molecule in our DFT code, with a search for lower electronic states (22 atoms): 35 s on 8 vCPUs (AMD EPYC).", "r²SCAN+rVV10 search for saddles and their ends in our DFT code, with the learned potential PET-MAD choosing the steps (86 atoms): 6,004 s on 16 vCPUs (AMD EPYC).", "search for the lowest product with the learned potential PET-MAD and D3(BJ) (86 atoms): 444 s on 16 vCPUs (AMD EPYC).", "rev-vdW-DF2 single point of a molecule in our DFT code, with a search for lower electronic states (22 atoms): 20 s on 8 vCPUs (AMD EPYC).", "RPBE single point of a molecule in our DFT code, with a search for lower electronic states (22 atoms): 12 s on 8 vCPUs (AMD EPYC).", "rev-vdW-DF2 single point in our DFT code, with a search for lower electronic states (64 atoms): 382 s on 16 vCPUs (AMD EPYC).", "RPBE single point in our DFT code, with a search for lower electronic states (64 atoms): 287 s on 16 vCPUs (AMD EPYC).", "rev-vdW-DF2 single points on 3 structures in our DFT code, with a search for lower electronic states (86 atoms): 1,167 s on 16 vCPUs (AMD EPYC).", "RPBE single points on 3 structures in our DFT code, with a search for lower electronic states (86 atoms): 1,327 s on 16 vCPUs (AMD EPYC).", "r²SCAN+rVV10 force constants by finite differences in our DFT code, 4 runs (64 to 86 atoms): 233 to 2,450 s each on 16 vCPUs (AMD EPYC).", "r²SCAN+rVV10 force constants by finite differences in our DFT code (22 atoms): 260 s on 8 vCPUs (AMD EPYC)."]}